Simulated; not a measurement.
{"formula": "KYSiSe4", "space_group": "P2_1", "property": "refractive index and optical absorption", "method": {"name": "r²SCAN+rVV10 by independent particles, moved to HSE06's gap, without excitons, local fields, phonons or spin–orbit coupling", "program": "dft", "known_error": "In our tests on 54 crystals with direct gaps over 1.2 eV, it missed the refractive index measured below the gap by 3% on average, while Abbe numbers were about a quarter too high, and absorption near the edge was often only half the measured."}, "notes": ["The onsets share the error of HSE06's gap. In our tests on 150 semiconductors to which it gave 1 to 4 eV, HSE06 missed the measured gap by 0.3 eV on average, and was up to about 1 eV too narrow in ionic ones.", "Coordinates of k are in the reciprocal axes of the conventional cell.", "The remaining notes are on the crystal's structure and ground state.", "The gap in r²SCAN+rVV10 is typically 20 to 30% too narrow, by our tests."], "caution": "Some of these results are doubtful; see the notes after them.", "structure": {"cell": {"a": 6.638, "b": 6.911, "c": 8.797, "beta": 108}, "sites": [["K", "2a", 0.245, 0, 0.4382], ["Y", "2a", 0.2679, 0.9886, 0.948], ["Si", "2a", 0.282, 0.5256, 0.1781], ["Se", "2a", 0.0741, 0.5817, 0.9241], ["Se", "2a", 0.0845, 0.526, 0.3438], ["Se", "2a", 0.469, 0.263, 0.7733], ["Se", "2a", 0.4864, 0.2552, 0.2097]], "relaxed_in": "r²SCAN+rVV10", "starting_structure": "a calculated one from the Open Quantum Materials Database"}, "values": {"refractive_index_at_long_wavelengths": 2.31, "electronic_permittivity": 5.35, "refractive_index_at_589_nm": 2.44, "refractive_index_at_589_nm_by_polarisation": {"nearly perpendicular to the ab plane": 2.36, "along b": 2.44, "at 3° from a": 2.5}, "birefringence_at_long_wavelengths": 0.112, "birefringence_at_589_nm": 0.143, "abbe_number": 14, "onset_of_direct_absorption_at_1_per_μm_eV": 3.36, "onset_above_band_gap_eV": 0.25, "onset_of_direct_absorption_at_10_per_μm_eV": 3.85, "direct_absorption_at_589_nm_per_μm": 0, "efficiency_of_an_ideal_solar_cell_0.5_μm_thick_by_direct_absorption_percent": 1.8}, "ground_state": {"method": "r²SCAN+rVV10", "program": "dft", "energy_above_hull_meV_per_atom": 0, "magnetic_order": "none"}, "notes_on_the_results": {"notes": ["Every transition is moved up by 0.55 eV, which makes the least direct gap 3.19 eV, as in HSE06. The band gap in HSE06 is 3.11 eV, and without phonons nothing is absorbed between the two.", "The transition across r²SCAN+rVV10's least direct gap, at the zone-boundary point k = (0.5, 0, −0.5), is forbidden or nearly so: its Kane energy 2|p|²/m is under 0.01 eV. The first transition at that point whose mean Kane energy is 1 eV or more lies 0.99 eV higher.", "Some polarisation reaches 1 per μm at 3.35 eV, and at 3.45 eV all of them do, a spread of 0.09 eV. The first polarisation lies at 6° from a and the last perpendicular to the ab plane, 84° apart.", "Up to 10 eV, the mean ε₂, smoothed by 0.1 eV, has a peak of 8.8 at 7.1 eV.", "Sunlight (AM1.5G) offers 1.3 mA/cm² above the band gap of 3.11 eV, of which a film 500 nm thick on a mirror, with no reflection at its front, absorbs 0.7 by direct transitions. With only the radiative loss of a perfect absorber with that gap, a film's efficiency would be 1.8%.", "Spin–orbit coupling, which is left out, narrows the band gap by 0.07 eV, and may move the onsets by as much."]}, "run_times": {"this_property": ["HSE06 single point with band energies (14 atoms, 24 k-points, bands at 9 k-points): 48 s on 16 vCPUs (Intel Xeon).", "r²SCAN+rVV10 single point with independent-particle optics (14 atoms, 48 k-points, 24-point k-mesh for the optics, 167 bands, k·p interpolation between the k-points): 2.4 min on 4 vCPUs (Intel Xeon).", "r²SCAN+rVV10 single point with independent-particle optics (14 atoms, 48 k-points, 1 k-point for the optics, 40 empty bands): 77 s on 4 vCPUs (Intel Xeon).", "Together these used 28 vCPU-minutes."]}}